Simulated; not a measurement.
{"formula": "ZrGeO4", "space_group": "I4_1/a", "property": "relaxed structure and ground state", "method": {"name": "PBE+D3", "program": "dft", "in_general": "The crystal is relaxed with density functional theory in a plane-wave PAW code, using PBE+D3, with spin. That is PBE, a GGA functional, with the D3(BJ) correction for dispersion forces. DFT starts from a learned potential's guess (PET-MAD or PET-OMat) where that lies near the starting structure, and from the starting structure too where the guess goes far. A few collinear magnetic orders are tried wherever a moment survives, and the relaxation keeps the starting symmetry unless such an order lowers it. All this is at 0 K, for perfectly ordered crystals, without zero-point energy, spin–orbit coupling or a Hubbard U."}, "structure": {"origin_choice": 2, "cell": {"a": 4.89, "c": 10.613}, "sites": [["Zr", "4a", 0, 0.25, 0.125], ["Ge", "4b", 0, 0.25, 0.625], ["O", "16f", 0.1744, 0.0172, 0.2926]], "relaxed_in": "PBE+D3", "starting_structure": "a measured one from the Crystallography Open Database", "before_relaxation": {"space_group": "I4_1/a", "origin_choice": 2, "cell": {"a": 4.866, "c": 10.55}, "sites": [["Zr", "4a", 0, 0.25, 0.125], ["Ge", "4b", 0, 0.25, 0.625], ["O", "16f", 0.1726, 0.0164, 0.2928]]}}, "values": {"volume_Å3_per_atom": 10.57, "density_g_per_cm3": 5.96, "formation_energy_eV_per_atom": -2.602, "band_gap_eV": 3.89, "least_direct_gap_eV": 4.0, "magnetic_order": "none"}, "measured": ["Measured at an unlisted temperature: a = 4.866 Å and c = 10.550 Å (Ennaciri et al., Materials Research Bulletin 19, 793, 1984; COD 1542115). The relaxed volume is 1.6% larger. In the measured cell, the relaxed fractional coordinates put every atom within 0.01 Å of its measured place."], "notes_on_the_results": {"notes": ["Relaxed ZrGeO₄: space group I4_1/a, 12 atoms in the primitive cell, 10.57 Å³ per atom, 5.96 g/cm³", "Neighbours: Zr has 8 O (4 at 2.14 and 4 at 2.28 Å) [ZrO₈ triangular dodecahedron]. Ge has 4 O at 1.79 Å [GeO₄ tetrahedron, angles 104 to 121°]. O has 1 Ge at 1.79 Å and 2 Zr at 2.14 and 2.28 Å. The shortest Zr–Ge distance is 3.46 Å, Zr–Zr 3.61 Å and Ge–Ge 3.61 Å.", "Formation energy: −2.602 eV per atom, from hcp Zr (space group P6_3/mmc), Ge (space group Fd-3m) and O₂ molecules.", "Magnetism: no moments survive from a start with parallel spins.", "Band gap (PBE+D3): 3.89 eV, indirect, from Γ to a point near k = (0.58, 0.13, 0.02). The least direct gap is 4.00 eV, at a point near k = (0.59, 0.11, 0). Here k is in the reciprocal axes of the conventional cell."]}, "run_times": {"this_calculation": ["PBE+D3 single point, 2 runs (12 atoms): 10 s (288 k-points) and 11 s (75 k-points, spin-polarised) on 4 vCPUs (Intel Xeon).", "PBE+D3 relaxation (12 atoms, 75 k-points, 5 steps): 8 s on 4 vCPUs (Intel Xeon).", "PBE+D3 single point with band energies, 3 runs (12 atoms, 75 k-points): from 11 s (bands at 19 k-points) to 13 s (bands at 30 k-points) on 4 vCPUs (Intel Xeon), summing to 37 s.", "s-dftd3, D3 dispersion energies at several volumes (12 atoms): 2 s on 4 vCPUs (AMD EPYC).", "Together these used 4.5 vCPU-minutes."]}}